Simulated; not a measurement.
{"material": "amorphous SiO₂/largely crystalline HfO₂ with an oxide layer of 75% Sn and 25% Ag", "family": "dipole layers between amorphous silica and largely crystalline hafnia", "design": {"dopant": "Sn", "codopant": "Ag", "share": 25}, "added_cations_1e14_per_cm2": {"Ag": 1.81, "Sn": 5.44}, "method": "Learned potentials made this structure. NEP89 quenched the two films, and PET-MAD relaxed them, and then, with every mass set to 25 u, melted the middle of the stack at 5000 K, held it at 3200 K for 4.5 ps, cooled it to 1400 K in 9 ps and then to 100 K, and relaxed it. r²SCAN at 500 eV (PAW, Γ point, dipole correction) then relaxed it for up to 12 steps, towards 0.12 eV/Å. Atoms tagged 0 stayed where the potentials put them, and those tagged 2 moved as one body. The undoped stacks' and crystalline oxides' values were calculated beforehand in the DFT code, with the same PAW files. A threshold shift is the vacuum step of a blank, which is the same stack with a layer of HfO₂, less this stack's.", "check_against_measurements": "This method missed its check: for six elements, differences between mean shifts were 0.32 V off, where 0.25 was allowed and predicting no change gives 0.44. That supports a large change's direction, and not its size. The other quantities are unchecked. No measured shift was compared for Ag. No measured shift was compared for Sn.", "limits": "There is no silicon channel, gate metal or fixed charge, and the layer was put at the interface by hand. The potentials have no explicit long-range electrostatics. PET-MAD's energies favour large dipoles more than r²SCAN's do, so it probably exaggerates differences between layers. The slab's free faces can set its gap. The melt's height is fixed by an assumed volume for each oxide, which the added thickness mostly repeats.", "note": "This is one small glass. Its step scatters from glass to glass by 0.6 to 1.2 V, depending on the layer, so only the mean of many is a prediction. A state's shares are as the DFT code divides it among the atoms, and another division would give other shares.", "zero_of_the_shifts": "The blank only adds HfO₂ to HfO₂, which should shift nothing, yet its vacuum step lies 0.26 ± 0.05 V from that of the stack with no layer, for an unknown cause. So the zero of these shifts is unsure by about that much, and those from the blank were mostly more negative than the measured ones. This layer's mean shift is negative from the blank and positive from the stack with no layer, so the calculation doesn't show which way it moves a threshold.", "threshold_shift_of_all_cells_V": {"mean": -0.268, "standard_error": 0.071, "cells": 116, "mean_from_the_stack_with_no_layer": 0.018}, "r2SCAN": {"vacuum_step_hafnia_less_silica_eV": -1.168, "slab_gap_eV": 2.367, "highest_filled_state_shares": {"O": 0.44, "Si": 0.01, "Hf": 0.01, "Sn": 0.01, "Ag": 0.53}, "lowest_empty_state_shares": {"O": 0.55, "Si": 0.02, "Hf": 0.06, "Sn": 0.33, "Ag": 0.04}, "threshold_shift_V": -0.293, "largest_force_left_eV_per_angstrom": 0.107, "dopants": {"Ag": {"effective_coordination_number": 4.02, "oxygen_bond_angstrom": 2.415, "share_of_its_oxygens_on_Si": 0.62, "share_of_its_oxygens_on_Hf": 0.38}, "Sn": {"effective_coordination_number": 4.74, "oxygen_bond_angstrom": 2.004, "share_of_its_oxygens_on_Si": 0.35, "share_of_its_oxygens_on_Hf": 0.58}}, "Si_O_Si_bridges": 43, "oxygens_on_one_Si": 10, "O_O_bonds": 0}, "structure_from_the_learned_potentials": {"cell_angstrom": [10.5, 10.5, 29.0], "elements": "O Si O O O O O O O O O O O Si Si Si O O Si Si O O O O Si Si O Si Si O Si O Si O O O O Si O Si Si O O O Si O O O O O Si O O O O O O O Si O Si O Si O O Si Si Si Si O O O Hf O O Hf Hf O O O O O O O O O O O O Hf O O O Hf O Hf O O O O O O Hf O Hf O O Hf Hf Hf O O Hf O O O Hf Hf O O O O Hf O Hf Hf O Hf O Hf O Hf O O Hf Hf O O O Hf O O O Hf O O Sn Ag O O O O Sn O O Sn O O O O O Ag Sn Sn Sn", "tags": "011001110001000011001101111100011001001110000010100101100001111000110011111211222221112122211112112122211122112122221122112121221122211222111212111111111111111111111", "positions_angstrom": [[9.02, 7.674, 6.001], [7.97, 9.474, 14.03], [4.017, 5.689, 12.349], [6.569, 7.898, 8.61], [5.704, 0.952, 7.652], [3.463, 7.571, 10.62], [7.041, 10.093, 12.839], [3.019, 1.541, 9.741], [7.184, 9.766, 6.063], [5.627, 4.313, 5.434], [6.888, 3.154, 7.319], [2.074, 3.811, 12.212], [9.786, 10.264, 5.96], [10.114, 6.482, 6.339], [3.222, 9.884, 6.281], [6.782, 3.162, 5.691], [4.309, 9.769, 14.211], [4.552, 7.302, 15.156], [4.653, 4.762, 6.7], [9.652, 3.538, 5.975], [5.709, 6.269, 10.383], [0.89, 6.941, 10.577], [3.261, 10.345, 7.833], [6.0, 2.961, 9.591], [4.682, 6.913, 11.504], [2.343, 6.651, 9.867], [2.103, 9.976, 10.292], [9.854, 6.419, 10.759], [9.175, 4.836, 8.597], [6.327, 1.685, 5.2], [5.993, 0.391, 6.128], [7.299, 9.809, 10.278], [3.301, 0.495, 11.029], [0.166, 2.249, 5.834], [3.303, 5.57, 6.276], [8.296, 4.494, 14.729], [5.41, 5.811, 7.666], [2.508, 6.942, 6.693], [4.832, 10.413, 11.059], [6.096, 3.058, 11.188], [7.875, 8.63, 9.335], [2.224, 7.022, 8.285], [3.272, 8.268, 6.2], [9.987, 6.098, 7.931], [8.67, 9.215, 6.491], [1.891, 0.118, 5.659], [8.824, 7.571, 10.182], [4.352, 3.371, 7.537], [2.427, 5.89, 17.942], [10.084, 5.055, 5.528], [0.534, 0.724, 6.363], [9.794, 4.874, 10.094], [1.067, 7.062, 5.981], [6.768, 8.597, 14.755], [6.694, 1.635, 11.597], [8.748, 9.251, 8.113], [8.274, 3.358, 5.119], [9.363, 3.619, 7.558], [5.638, 2.512, 8.125], [7.129, 4.141, 11.795], [6.43, 0.049, 11.441], [5.314, 7.89, 12.614], [1.211, 3.56, 13.55], [4.597, 10.316, 5.56], [0.81, 0.624, 7.992], [6.348, 6.304, 8.866], [3.365, 4.438, 11.536], [5.22, 8.457, 14.195], [2.168, 0.381, 8.882], [7.698, 5.417, 8.861], [8.553, 0.099, 15.113], [2.846, 5.097, 10.107], [0.07, 7.614, 18.129], [3.448, 0.761, 19.294], [7.113, 8.803, 20.18], [1.931, 0.742, 23.448], [1.862, 10.054, 19.745], [1.966, 8.577, 18.335], [3.68, 7.14, 23.88], [3.68, 9.948, 23.821], [7.179, 9.949, 23.828], [7.182, 1.891, 23.879], [3.681, 4.698, 23.826], [7.196, 0.814, 20.137], [7.121, 3.577, 20.276], [5.192, 6.211, 18.117], [8.92, 4.745, 21.872], [0.922, 0.681, 17.223], [8.929, 7.466, 22.064], [8.93, 0.744, 23.451], [5.429, 9.993, 21.867], [1.937, 2.602, 14.641], [3.651, 6.148, 20.17], [5.447, 10.159, 19.695], [0.104, 8.824, 20.146], [1.931, 5.992, 23.453], [5.359, 8.68, 18.284], [10.496, 3.489, 16.706], [8.919, 9.993, 21.866], [0.313, 0.846, 19.845], [7.178, 4.7, 23.834], [5.429, 4.744, 21.871], [5.432, 0.743, 23.452], [3.7, 3.61, 20.242], [5.34, 4.852, 19.774], [3.693, 8.891, 20.256], [3.68, 1.888, 23.878], [0.181, 3.329, 22.352], [8.983, 5.001, 16.506], [2.021, 4.822, 19.694], [1.928, 4.74, 21.87], [8.866, 1.272, 18.252], [3.682, 8.578, 22.35], [1.931, 2.214, 22.061], [5.431, 7.465, 22.067], [1.928, 9.989, 21.865], [3.651, 7.489, 18.702], [8.968, 5.038, 19.769], [0.178, 9.948, 23.818], [0.181, 7.14, 23.878], [7.092, 6.09, 19.904], [5.704, 0.987, 18.15], [0.181, 8.577, 22.348], [9.252, 8.72, 13.441], [7.18, 3.334, 22.355], [8.948, 10.218, 19.74], [7.182, 7.142, 23.881], [3.681, 3.329, 22.352], [0.121, 3.561, 19.966], [7.16, 2.266, 18.716], [0.182, 1.889, 23.877], [8.929, 5.995, 23.456], [5.433, 2.216, 22.066], [8.878, 6.384, 18.199], [7.12, 7.509, 18.477], [5.432, 5.994, 23.456], [8.931, 2.217, 22.064], [0.179, 4.699, 23.824], [8.773, 8.844, 18.267], [1.773, 4.599, 16.32], [2.166, 3.245, 18.084], [1.93, 7.463, 22.063], [10.246, 3.051, 13.028], [7.18, 8.583, 22.352], [3.8, 4.514, 15.914], [5.435, 3.506, 18.184], [8.758, 4.306, 12.863], [0.591, 9.407, 12.269], [3.894, 1.313, 16.091], [2.829, 0.972, 12.459], [9.49, 6.059, 12.296], [4.548, 3.32, 11.587], [3.947, 2.109, 17.848], [7.144, 6.155, 16.522], [0.324, 6.051, 19.704], [5.265, 5.75, 16.119], [1.272, 10.251, 14.378], [1.098, 4.952, 14.408], [0.254, 6.0, 16.644], [8.398, 3.903, 18.127], [0.025, 8.447, 16.328], [0.038, 7.102, 14.339], [2.969, 0.77, 14.46], [0.197, 2.229, 18.29], [10.396, 10.295, 15.771]]}, "structure_after_r2SCAN": {"cell_angstrom": [10.5, 10.5, 29.0], "elements": "O Si O O O O O O O O O O O Si Si Si O O Si Si O O O O Si Si O Si Si O Si O Si O O O O Si O Si Si O O O Si O O O O O Si O O O O O O O Si O Si O Si O O Si Si Si Si O O O Hf O O Hf Hf O O O O O O O O O O O O Hf O O O Hf O Hf O O O O O O Hf O Hf O O Hf Hf Hf O O Hf O O O Hf Hf O O O O Hf O Hf Hf O Hf O Hf O Hf O O Hf Hf O O O Hf O O O Hf O O Sn Ag O O O O Sn O O Sn O O O O O Ag Sn Sn Sn", "tags": "011001110001000011001101111100011001001110000010100101100001111000110011111211222221112122211112112122211122112122221122112121221122211222111212111111111111111111111", "positions_angstrom": [[9.02, 7.674, 6.001], [7.542, 9.352, 14.13], [3.899, 5.516, 12.278], [6.569, 7.898, 8.61], [5.704, 0.952, 7.652], [3.384, 7.469, 10.635], [6.752, 9.892, 12.833], [2.959, 1.526, 9.778], [7.184, 9.766, 6.063], [5.627, 4.313, 5.434], [6.888, 3.154, 7.319], [1.977, 3.604, 12.127], [9.786, 10.264, 5.96], [10.114, 6.482, 6.339], [3.222, 9.884, 6.281], [6.782, 3.162, 5.691], [3.93, 9.443, 14.189], [4.192, 6.958, 15.06], [4.653, 4.762, 6.7], [9.652, 3.538, 5.975], [5.653, 6.222, 10.35], [0.822, 6.927, 10.585], [3.261, 10.345, 7.833], [6.02, 2.834, 9.597], [4.59, 6.759, 11.481], [2.271, 6.592, 9.85], [2.077, 9.906, 10.227], [9.779, 6.402, 10.751], [9.175, 4.836, 8.597], [6.327, 1.685, 5.2], [5.993, 0.391, 6.128], [7.271, 9.824, 10.283], [3.216, 0.407, 11.021], [0.166, 2.249, 5.834], [3.303, 5.57, 6.276], [7.964, 4.042, 14.444], [5.41, 5.811, 7.666], [2.508, 6.942, 6.693], [4.746, 10.333, 10.992], [6.009, 2.97, 11.183], [7.852, 8.654, 9.332], [2.224, 7.022, 8.285], [3.272, 8.268, 6.2], [9.987, 6.098, 7.931], [8.67, 9.215, 6.491], [1.891, 0.118, 5.659], [8.795, 7.596, 10.193], [4.352, 3.371, 7.537], [1.86, 5.159, 17.713], [10.084, 5.055, 5.528], [0.534, 0.724, 6.363], [9.779, 4.86, 10.092], [1.067, 7.062, 5.981], [6.387, 8.41, 14.818], [6.581, 1.562, 11.693], [8.748, 9.251, 8.113], [8.274, 3.358, 5.119], [9.363, 3.619, 7.558], [5.638, 2.512, 8.125], [7.012, 4.119, 11.669], [6.312, -0.012, 11.433], [5.176, 7.686, 12.635], [0.911, 3.195, 13.255], [4.597, 10.316, 5.56], [0.81, 0.624, 7.992], [6.348, 6.304, 8.866], [3.237, 4.284, 11.453], [4.881, 8.168, 14.205], [2.168, 0.381, 8.882], [7.698, 5.417, 8.861], [8.077, -0.026, 15.213], [2.696, 5.012, 10.058], [-0.575, 6.978, 17.896], [2.807, 0.019, 19.156], [6.483, 8.057, 19.942], [1.288, -0.044, 23.196], [1.234, 9.309, 19.518], [1.357, 7.832, 18.126], [3.037, 6.354, 23.628], [3.037, 9.162, 23.569], [6.536, 9.163, 23.576], [6.539, 1.105, 23.627], [3.037, 3.912, 23.574], [6.575, 0.077, 19.888], [6.498, 2.833, 20.037], [4.614, 5.534, 17.864], [8.277, 3.959, 21.62], [0.415, 0.067, 16.966], [8.286, 6.68, 21.813], [8.286, -0.042, 23.199], [4.786, 9.207, 21.615], [1.424, 2.203, 14.428], [3.046, 5.384, 19.931], [4.817, 9.428, 19.472], [-0.544, 8.076, 19.891], [1.288, 5.206, 23.201], [4.734, 7.994, 18.046], [9.902, 2.847, 16.471], [8.276, 9.207, 21.614], [-0.296, 0.103, 19.581], [6.535, 3.914, 23.582], [4.786, 3.958, 21.619], [4.788, -0.043, 23.2], [3.109, 2.793, 19.921], [4.76, 4.161, 19.526], [3.069, 8.126, 20.024], [3.037, 1.102, 23.626], [-0.462, 2.543, 22.101], [8.436, 4.358, 16.306], [1.38, 4.116, 19.45], [1.285, 3.954, 21.618], [8.273, 0.6, 18.072], [3.039, 7.792, 22.098], [1.288, 1.428, 21.809], [4.787, 6.679, 21.815], [1.285, 9.203, 21.613], [3.042, 6.762, 18.468], [8.352, 4.314, 19.533], [-0.465, 9.162, 23.566], [-0.462, 6.354, 23.626], [6.475, 5.366, 19.668], [5.013, 0.328, 18.008], [-0.462, 7.791, 22.096], [8.979, 8.694, 13.727], [6.537, 2.548, 22.103], [8.324, 9.52, 19.5], [6.539, 6.356, 23.629], [3.038, 2.543, 22.1], [-0.523, 2.817, 19.741], [6.544, 1.56, 18.468], [-0.461, 1.103, 23.625], [8.286, 5.209, 23.204], [4.79, 1.43, 21.814], [8.269, 5.714, 17.999], [6.506, 6.813, 18.245], [4.788, 5.208, 23.204], [8.287, 1.431, 21.812], [-0.464, 3.913, 23.572], [8.124, 8.178, 18.006], [1.202, 3.966, 16.076], [1.509, 2.592, 17.884], [1.287, 6.677, 21.811], [10.033, 2.783, 12.476], [6.537, 7.797, 22.1], [3.179, 4.129, 15.5], [4.866, 2.872, 17.938], [8.675, 4.172, 12.677], [0.44, 8.896, 12.195], [3.359, 1.12, 16.008], [2.746, 0.841, 12.459], [9.342, 6.014, 12.261], [4.44, 3.197, 11.486], [3.308, 1.527, 17.9], [6.579, 5.51, 16.257], [-0.282, 5.317, 19.446], [4.698, 5.227, 15.831], [0.97, 9.804, 14.192], [0.562, 4.507, 14.166], [-0.328, 5.376, 16.433], [7.772, 3.222, 17.892], [-0.455, 7.912, 16.164], [-0.038, 6.771, 14.243], [2.579, 0.42, 14.4], [-0.412, 1.533, 18.028], [9.932, 9.719, 15.438]]}, "run_times": ["melt and quench of 2 cells with the learned potential PET-MAD, 64 runs (165 atoms): 2,189 to 5,012 s each on 4 vCPUs (AMD EPYC, Intel Xeon).", "r²SCAN relaxation, 127 runs (165 atoms): 136 to 1,533 s each on 16 vCPUs (AMD EPYC, Intel Xeon).", "HSE06 single point, 4 runs (165 atoms): 758 to 1,166 s each on 16 vCPUs (Intel Xeon)."]}